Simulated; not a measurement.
{"formula": "NiPd", "space_group": "Pmma", "property": "Bader charges", "method": {"name": "r²SCAN, with Bader's analysis of the density", "program": "our DFT code", "known_error": "In our tests on over 100 crystals, our DFT code's and VASP's mean charges of an element differed by 0.01 e in the median, and by about 0.3 e at most, in perchlorates, where our DFT code's match a calculation with all the electrons."}, "notes": ["A Bader charge is not an oxidation state: in a salt it's usually smaller, and in an alloy it also counts how the atoms share the space.", "Our own script averages the atoms' charges, and gives any maximum of the density on a bond between two like atoms of a non-metal or metalloid to those atoms.", "Electrons between the atoms, as in an electride, count as an atom's unless the density has a maximum there.", "The remaining notes are on the crystal's structure and ground state.", "r²SCAN can give a metal moments that are too large, or that the real one lacks, and can choose the wrong order."], "structure": {"cell": {"a": 12.87, "b": 2.704, "c": 4.489}, "sites": [["Ni", "2e", 0.25, 0, 0.0348], ["Ni", "4i", 0.0845, 0, 0.6893], ["Pd", "2f", 0.25, 0.5, 0.5504], ["Pd", "4j", 0.0818, 0.5, 0.1904]], "relaxed_in": "r²SCAN", "starting_structure": "a calculated one from the Alexandria database"}, "values": {"mean_charges_e": {"Ni": 0.29, "Pd": -0.29}, "mean_basin_volumes_Å3": {"Ni": 10.9, "Pd": 15.2}}, "ground_state": {"method": "r²SCAN", "program": "our DFT code", "energy_above_hull_meV_per_atom": 44, "magnetic_order": "ferromagnetic"}, "run_times": {"this_property": ["Our DFT code, r²SCAN single point with Bader charges (12 atoms, 576 k-points, spin-polarised): 82 s on 16 vCPUs (AMD EPYC)."]}}